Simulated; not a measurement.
{"formula": "Rb2SnS3", "space_group": "P-1", "property": "Bader charges", "method": {"name": "r²SCAN+rVV10, with Bader's analysis of the density", "program": "our DFT code", "known_error": "In our tests on over 100 crystals, our DFT code's and VASP's mean charges of an element differed by 0.01 e in the median, and by about 0.3 e at most, in perchlorates, where our DFT code's match a calculation with all the electrons."}, "notes": ["Sites are numbered by element in the order of the structure's list, and are given only where an element's atoms differ by 0.05 e or more.", "A Bader charge is not an oxidation state: in a salt it's usually smaller, and in an alloy it also counts how the atoms share the space.", "Our own script averages the atoms' charges, and gives any maximum of the density on a bond between two like atoms of a non-metal or metalloid to those atoms.", "The values leave out spin–orbit coupling.", "The remaining notes are on the crystal's structure and ground state.", "The gap in r²SCAN+rVV10 is typically 20 to 30% too narrow, by our tests."], "structure": {"cell": {"a": 6.92, "b": 7.627, "c": 8.519, "alpha": 74.32, "beta": 71.17, "gamma": 66.33}, "sites": [["Rb", "2i", 0.0824, 0.2036, 0.1354], ["Rb", "2i", 0.3512, 0.5424, 0.309], ["Sn", "2i", 0.3603, 0.062, 0.6929], ["S", "2i", 0.1576, 0.386, 0.7223], ["S", "2i", 0.274, 0.9507, 0.4831], ["S", "2i", 0.3775, 0.8186, 0.9293]], "relaxed_in": "r²SCAN+rVV10", "starting_structure": "a calculated one from the Alexandria database"}, "values": {"mean_charges_e": {"Rb": 0.83, "Sn": 1.55, "S": -1.07}, "charges_of_unlike_sites_e": {"S1": -1.1, "S2": -1.01, "S3": -1.09}, "mean_basin_volumes_Å3": {"Rb": 29.1, "Sn": 18.9, "S": 38.3}}, "ground_state": {"method": "r²SCAN+rVV10", "program": "our DFT code", "energy_above_hull_meV_per_atom": 0, "magnetic_order": "none"}, "run_times": {"this_property": ["Our DFT code, r²SCAN+rVV10 single point with Bader charges (12 atoms, 120 k-points): 8 s on 16 vCPUs (AMD EPYC)."]}}